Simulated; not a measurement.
{"material": "Cmcm NiB(010) on R32 Ni₃S₂(10-11)", "family": "joints between two conductors", "design": {"substrate": "Ni3S2", "film": "NiB", "fit": 1}, "method": "One abrupt interface between two stoichiometric slabs in vacuum, at 0 K, with the film strained to the substrate. Indices are on the axes of each space group's standard setting. Each crystal was relaxed beforehand in r²SCAN+rVV10 in VASP. The learned potential PET-MAD ranked its faces and endings, and with D3 chose the arrangement, and but for magnetic metals and some other magnets set the film's thinning and inner displacements and each slab's far face, which DFT holds as they are. r²SCAN+rVV10 in our DFT code (PAW, 480 eV, dipole correction) relaxed up to 6 Å on each side of the interface, and the same atoms of each slab alone, for up to three pairs of endings. The values are those of the pair with the highest work of separation less the cost of its two cuts, which is the potential's less what the bare slabs gain in DFT.", "check_against_measurements": {"summary": "The works were compared with published values for 30 pairs. The 6 pairs of solid elements, whose values rest on estimated surface energies, were 0.27 J/m² off (root mean square), but the 24 of a metal on a carbide, nitride or boride, mostly measured as liquid drops and then raised by 28% (the median by which the solid metals' calculated surface energies exceed their liquids' measured surface tensions), were 1.3 J/m² too high on average, and their differences hardly beat predicting none (1.15 against 1.26 J/m²). The work functions of 41 faces, nearly all of elements, were 0.31 eV off, and 0.11 eV too low on average. Works between other compounds, and the distance, are unchecked. About a fifth of the library was added after this comparison: most of its magnets, ordered alloys and semimetals, every crystal of over 24 atoms, and those with Pr, Nd or a noble gas.", "properties": {"work of separation": {"bar": "missed, with an error in a change of 1.18 J/m², against a bar of 0.45 and 1.44 for predicting no change", "least_change_taken_as_resolved": "1.45 J/m²"}, "contact potential": {"bar": "missed, with an error in a change of 0.41 eV, against a bar of 0.30 and 0.82 for predicting no change", "least_change_taken_as_resolved": "0.45 eV"}}}, "warnings": ["Nothing tests how far the two crystals would react in time, or whether this interface could be grown. Other faces, endings or oxygen contents can give very different values."], "substrate": {"formula": "Ni3S2", "space_group": "R32", "lattice_lengths_A": [5.659, 5.659, 7.032], "face": "(10-11)", "cells_in_the_ending": 1, "outer_planes_before_relaxing": "NiS, Ni at 1.0 Å, NiS at 2.0 Å", "on_the_relaxed_bare_face": "each element's outermost atom lies at a depth of 0.0 Å for S and 0.1 Å for Ni", "bare_work_function_eV": 4.69}, "film": {"formula": "NiB", "space_group": "Cmcm", "lattice_lengths_A": [2.908, 7.304, 2.959], "face": "(010)", "cells_in_the_ending": 1, "outer_planes_before_relaxing": "Ni, B at 0.6 Å, B at 1.6 Å, Ni at 2.1 Å", "on_the_relaxed_bare_face": "each element's outermost atom lies at a depth of 0.0 Å for Ni and 0.4 Å for B", "note": "The lattice lengths are the unstrained crystal's, and the bare levels the strained film's.", "bare_work_function_eV": 5.19}, "fit": "2 cells of NiB(010) on 1 of Ni₃S₂(10-11), with [101] along [1-10-1], in 16.2 Å² and 39 atoms; the film is strained by −2.7% and −3.4% in the plane and +2.9% along its normal", "values": {"work_of_separation_J_per_m2": 1.87, "shortest_distance_across_A": 2.07, "contact_potential_eV": 0.5}, "standard_errors": {}, "definitions": {"work_of_separation_J_per_m2": "The energy to part the interface into two relaxed slabs, with the film still strained.", "shortest_distance_across_A": "The shortest distance between an atom of the substrate and one of the film.", "contact_potential_eV": "The film's work function less the substrate's, on the bare faces that join."}, "search": ["the learned potential PET-MAD, with D3's dispersion, relaxed 32 placings, and has a work of separation of 2.19 J/m² for this one", "Ni₃S₂ ends, before relaxing and in one cell of its face, in NiS, Ni at 1.0 Å, NiS at 2.0 Å", "NiB ends, before relaxing and in one cell of its face, in Ni, B at 0.6 Å, B at 1.6 Å, Ni at 2.1 Å"], "other_endings": [], "bonding": "shortest distance across 2.07 Å (B–Ni, the film's atom first); contacts within 1.17 times their covalent radii and 0.7 Å of both atoms' shortest: B–Ni 6.2 per nm² at 2.07 Å, Ni–S 6.2 per nm² at 2.29 Å, Ni–Ni 24.7 per nm² at 2.55–2.61 Å", "structure": {"cell_A": [[4.021, 0.0, 0.0], [0.039, 4.021, 0.0], [0.0, 0.0, 34.56]], "symbols": "Ni S Ni S Ni Ni S Ni S Ni Ni S Ni S Ni Ni B B Ni Ni B B Ni Ni B B Ni Ni B B Ni Ni B B Ni Ni B B Ni", "substrate_atoms": 15, "positions_from_the_learned_potential_A": [[3.02, 0.22, 6.65], [1.02, 1.05, 6.51], [1.1, 3.07, 7.51], [3.12, 3.1, 8.54], [0.12, 1.11, 8.6], [3.05, 0.04, 10.54], [1.07, 1.04, 10.58], [1.09, 3.03, 11.56], [3.09, 3.05, 12.54], [0.03, 1.05, 12.59], [2.98, 0.01, 14.56], [0.97, 0.96, 14.58], [0.99, 2.95, 15.59], [3.01, 2.9, 16.42], [3.83, 0.89, 16.89], [0.88, 3.94, 28.05], [2.89, 3.94, 27.6], [1.87, 2.94, 26.54], [3.88, 2.94, 25.92], [1.87, 2.94, 24.4], [3.88, 2.94, 23.82], [2.87, 1.93, 22.79], [2.87, 3.94, 22.21], [0.84, 3.94, 20.69], [2.89, 3.95, 20.07], [1.88, 2.94, 19.14], [3.94, 2.93, 18.48], [2.87, 1.93, 28.05], [0.86, 1.93, 27.6], [3.86, 0.93, 26.54], [1.85, 0.93, 25.92], [3.86, 0.93, 24.4], [1.85, 0.92, 23.82], [0.87, 3.94, 22.79], [0.87, 1.93, 22.21], [2.9, 1.93, 20.68], [0.86, 1.92, 20.08], [3.86, 0.92, 18.99], [1.84, 0.93, 18.57]], "relaxed_positions_A": [[3.02, 0.22, 6.65], [1.02, 1.05, 6.51], [1.1, 3.07, 7.51], [3.12, 3.1, 8.54], [0.12, 1.11, 8.6], [3.05, 0.04, 10.54], [1.07, 1.04, 10.58], [1.09, 3.03, 11.56], [3.1, 3.06, 12.54], [0.06, 1.06, 12.57], [3.06, 0.05, 14.56], [1.05, 1.01, 14.55], [1.09, 3.02, 15.54], [3.11, 2.89, 16.42], [3.74, 0.86, 17.03], [0.8, 3.9, 28.18], [2.81, 3.9, 27.73], [1.8, 2.89, 26.67], [3.81, 2.89, 26.05], [1.8, 2.89, 24.53], [3.81, 2.89, 23.96], [2.8, 1.88, 22.92], [2.81, 3.9, 22.33], [0.78, 3.9, 20.81], [2.82, 3.91, 20.2], [1.8, 2.89, 19.24], [3.84, 2.87, 18.6], [2.79, 1.89, 28.18], [0.78, 1.89, 27.73], [3.79, 0.88, 26.67], [1.78, 0.88, 26.05], [3.79, 0.88, 24.53], [1.78, 0.88, 23.96], [0.8, 3.9, 22.92], [0.78, 1.89, 22.34], [2.8, 1.88, 20.81], [0.78, 1.87, 20.21], [3.78, 0.87, 19.1], [1.75, 0.89, 18.67]], "largest_force_eV_per_A": 0.023}, "run_times": ["structure search with the learned potential PET-MAD and D3 (39 atoms): 51 s on 16 vCPUs (Intel Xeon).", "r²SCAN+rVV10 relaxation of a slab in our DFT code, 3 runs (15 to 39 atoms): 17 to 91 s each on 16 vCPUs (Intel Xeon).", "r²SCAN+rVV10 single point of a slab in our DFT code, 3 runs (15 to 39 atoms): 9 to 65 s each on 16 vCPUs (AMD EPYC, Intel Xeon)."]}